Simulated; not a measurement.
{"material": "CaAg on β-Ga₂O₃(001)", "family": "contacts to zinc oxide and gallium oxide", "design": {"semiconductor": "beta-Ga2O3", "face": "(001)", "contact": "CaAg"}, "name": "CaAg on β-Ga₂O₃(001)", "semiconductor": "beta-Ga2O3", "semiconductor_face": "(001)", "contact": "CaAg", "contact_structure": "relaxed from COD 1509163", "contact_space_group": "Cmcm", "spin": "none, so any magnetic order is left out", "terminating_element": null, "segregated_element": null, "method": "Periodic cells of alternating semiconductor and contact, each with two interfaces and its own orientation of the contact, which takes the strain. The learned potential PET-MAD chose each cell's endings and arrangement. The DFT code then relaxed all but the semiconductor's middle in r²SCAN (PAW, 480 eV). A barrier joins r²SCAN's Fermi level to the bulk's HSE06 band edges through the electrostatic potential in that middle. It and the interface energy are means of the cell's two interfaces. The interface energy is against the bulk semiconductor and the strained contact, whose strain energy is the learned potential's, at the chemical potentials given, which are in the middle of any range that is left free, and against the pure element for any added atoms. That with no reservoir has each cell at the potentials that favour it least, of those that the two crystals allow. A relaxation has settled once its forces are under 0.12 eV/Å and the next step promises under 0.03 eV, or once they are under 0.35 eV/Å and two steps have gained under 0.03 eV.", "check_against_measurements": {"summary": "This method failed its comparison with measurements on such contacts. Against published electron barriers of 28 contacts on ZnO and β-Ga₂O₃, it was 0.57 eV off (root mean square), and 0.28 eV too low on average. The difference between two contacts was 0.75 eV off, which is worse than the 0.25 eV of predicting none, as it makes barriers vary with the metal far more than measured ones do. Compounds and interface energies are unchecked. That comparison came before the search was made to favour stoichiometric faces, and a rerun of most of its cases was still worse than predicting none. The calculated gaps of ZnO and β-Ga₂O₃ are only 2.50 and 4.19 eV, against a measured 3.35 (as quoted in Allen's thesis, University of Canterbury, 2008) and 4.88 (as quoted by Mock et al., Physical Review B 96, 245205, 2017), so hole barriers are probably too low. So these values are this method's, and aren't known to be a real contact's.", "properties": {}}, "notes": ["every interface is clean and at 0 K; the search lets the outer 3 to 4 Å of each crystal mix, which for a reactive metal can take up most or all of the contact, as that may be only 11 Å thick", "the search is short and can miss the lowest arrangement, and the barriers have no image lowering or band bending", "the k-mesh is shifted to leave out the zone's centre, so states at a band's very edge aren't sampled; a negative barrier means that the Fermi level lies in the band, and its size is rough", "in choosing the cells, any more or less O than a stoichiometric face has was priced at whichever end of the semiconductor's range of chemical potentials favours it least"], "caution": "Some of these results are doubtful; see the notes after them.", "electron_barrier_eV": 0.24, "hole_barrier_eV": 3.95, "hse06_band_gap_eV": 4.19, "interface_energy_J_per_m2": -4.17, "interface_energy_with_no_reservoir_J_per_m2": -1.79, "values_are": "means over the cells", "cells_without_a_result": 0, "barrier_standard_error_eV": 0.24, "barrier_standard_error_is": "from these cells' scatter", "chemical_potentials_against_the_elements_eV": {"Ga": -2.61, "O": -1.74, "Ca": -0.31, "Ag": -0.31}, "cells": [{"contact_face": "(010)", "contact_strains_percent": [2.2, -4.0], "area_angstrom2": 55.9, "formula": "Ag12Ca18Ga48O82", "electron_barrier_eV": 0.08, "hole_barrier_eV": 4.1, "interface_energy_J_per_m2": -4.71, "rough_electron_barriers_at_the_semiconductors_upper_and_lower_faces_from_the_field_in_its_middle_eV": [0.35, -0.18], "k_mesh": [4, 4, 1], "largest_force_eV_per_angstrom": 0.066, "relaxation_settled": true, "thickest_mixed_layer_angstrom": 2.0, "contact_atoms": 30, "contact_atoms_over_3.6_angstrom_from_the_semiconductors": 11, "structure_from_the_learned_potential": {"lattice_angstrom": [[-1.519, 6.128, 0.0], [-9.115, 0.0, 0.0], [4.12, 1.533, 37.911]], "species": ["Ag", "Ag", "Ag", "Ca", "O", "Ca", "O", "Ca", "Ca", "Ca", "O", "O", "Ca", "O", "O", "O", "O", "Ga", "Ga", "Ga", "O", "O", "O", "Ga", "Ga", "Ga", "O", "O", "O", "O", "O", "O", "Ga", "Ga", "Ga", "O", "O", "O", "Ga", "Ga", "Ga", "O", "O", "O", "O", "O", "O", "Ga", "Ga", "Ga", "O", "O", "O", "Ga", "Ga", "Ga", "O", "O", "O", "O", "O", "O", "Ga", "Ga", "Ga", "O", "O", "O", "Ga", "Ga", "Ga", "O", "O", "O", "O", "O", "O", "Ga", "Ga", "Ga", "O", "O", "O", "Ga", "Ga", "Ga", "O", "O", "O", "O", "O", "O", "Ga", "Ga", "Ga", "O", "O", "O", "Ga", "Ga", "Ga", "O", "O", "O", "O", "O", "O", "Ga", "Ga", "Ga", "O", "O", "O", "Ga", "Ga", "Ga", "O", "O", "O", "O", "O", "O", "Ga", "Ga", "Ga", "O", "O", "O", "Ga", "Ga", "Ga", "O", "O", "O", "O", "O", "O", "Ca", "Ca", "Ca", "Ca", "Ca", "O", "O", "Ca", "Ag", "Ag", "Ag", "Ag", "Ag", "Ag", "Ca", "Ca", "Ca", "Ca", "Ca", "Ca", "Ag", "Ag", "Ag"], "cartesian_positions_angstrom": [[-4.857, 0.71, -15.009], [-2.276, 1.768, -15.444], [-9.296, 0.063, -15.2], [-9.423, 3.835, -13.872], [-7.864, 2.356, -14.27], [-6.024, 3.529, -13.632], [-5.36, 5.708, -13.311], [-3.303, 4.917, -12.691], [-5.85, -0.132, -12.258], [-3.126, 1.526, -12.212], [-1.578, 3.369, -12.093], [-7.694, 3.807, -11.974], [-8.768, 1.584, -12.205], [-4.561, 3.238, -11.975], [-1.463, 0.243, -10.945], [-7.562, 0.263, -10.803], [-4.551, 0.292, -10.613], [-1.496, 3.36, -10.224], [-7.586, 3.477, -10.156], [-4.582, 3.266, -10.124], [-9.074, 2.364, -9.981], [-2.994, 2.328, -9.885], [-6.148, 2.418, -9.772], [-3.03, 0.421, -9.456], [-9.101, 0.418, -9.558], [-6.092, 0.535, -9.411], [-1.508, 4.692, -8.947], [-4.516, 4.674, -8.908], [-7.609, 4.751, -8.836], [-1.5, 0.6, -8.174], [-7.622, 0.624, -8.116], [-4.545, 0.622, -8.052], [-3.033, 4.828, -7.43], [-6.087, 4.867, -7.377], [-9.114, 4.857, -7.408], [-9.121, 2.936, -7.203], [-3.027, 2.927, -7.175], [-6.076, 2.958, -7.116], [-1.511, 1.939, -6.819], [-7.602, 1.97, -6.797], [-4.553, 1.978, -6.764], [-1.526, 5.185, -6.298], [-7.61, 5.208, -6.268], [-4.54, 5.19, -6.289], [-7.601, 1.484, -5.048], [-4.555, 1.474, -5.029], [-1.516, 1.48, -5.06], [-1.519, 4.751, -4.484], [-7.596, 4.751, -4.484], [-4.557, 4.751, -4.484], [-9.115, 3.757, -4.196], [-6.076, 3.757, -4.196], [-3.038, 3.757, -4.196], [-9.115, 1.848, -3.866], [-6.076, 1.848, -3.866], [-3.038, 1.848, -3.866], [-1.519, 6.085, -3.178], [-7.596, 6.085, -3.178], [-4.557, 6.085, -3.178], [-7.596, 2.013, -2.462], [-4.557, 2.013, -2.462], [-1.519, 2.013, -2.462], [-7.596, 0.123, -1.775], [-4.557, 0.123, -1.775], [-1.519, 0.123, -1.775], [-9.115, 4.341, -1.445], [-6.076, 4.341, -1.445], [-3.038, 4.341, -1.445], [-7.596, 3.348, -1.156], [-4.557, 3.348, -1.156], [-1.519, 3.348, -1.156], [-9.115, 0.476, -0.616], [-6.076, 0.476, -0.616], [-3.038, 0.476, -0.616], [-7.596, 2.88, 0.616], [-4.557, 2.88, 0.616], [-1.519, 2.88, 0.616], [-9.115, 0.008, 1.156], [-6.076, 0.008, 1.156], [-3.038, 0.008, 1.156], [-9.115, 5.143, 1.445], [-6.076, 5.143, 1.445], [-3.038, 5.143, 1.445], [-9.115, 3.233, 1.775], [-6.076, 3.233, 1.775], [-3.038, 3.233, 1.775], [-9.115, 1.343, 2.462], [-6.076, 1.343, 2.462], [-3.038, 1.343, 2.462], [-7.596, 3.399, 3.178], [-4.557, 3.399, 3.178], [-1.519, 3.399, 3.178], [-7.596, 1.509, 3.866], [-4.557, 1.509, 3.866], [-1.519, 1.509, 3.866], [-9.115, 5.727, 4.196], [-6.076, 5.727, 4.196], [-3.038, 5.727, 4.196], [-7.596, 4.734, 4.484], [-4.557, 4.734, 4.484], [-1.519, 4.734, 4.484], [-9.114, 1.879, 5.041], [-6.078, 1.873, 5.045], [-3.036, 1.874, 5.035], [-7.599, 4.29, 6.287], [-4.565, 4.269, 6.263], [-1.513, 4.272, 6.269], [-3.031, 1.391, 6.788], [-9.116, 1.415, 6.801], [-6.077, 1.398, 6.805], [-4.554, 0.41, 7.137], [-1.512, 0.404, 7.137], [-7.601, 0.421, 7.155], [-3.042, 4.611, 7.379], [-9.118, 4.639, 7.411], [-6.073, 4.627, 7.405], [-3.039, 2.738, 8.088], [-9.119, 2.753, 8.127], [-6.089, 2.746, 8.119], [-1.515, 4.798, 8.845], [-4.566, 4.739, 8.831], [-7.605, 4.812, 8.928], [-1.519, 2.93, 9.493], [-4.556, 2.85, 9.485], [-7.573, 2.96, 9.531], [-4.574, 0.973, 9.842], [-1.593, 0.994, 9.84], [-7.601, 1.033, 9.883], [-1.556, 6.164, 10.068], [-4.618, 6.06, 10.094], [-7.6, 6.155, 10.225], [-2.992, 3.134, 10.722], [-9.116, 3.117, 10.798], [-6.082, 3.093, 10.828], [-1.555, 6.13, 11.914], [-4.598, 5.743, 11.896], [-7.751, 6.036, 12.084], [-1.751, 1.502, 12.197], [-7.69, 1.777, 12.236], [-4.411, 3.572, 12.322], [-9.367, 4.525, 12.553], [-4.511, 0.126, 13.474], [-3.47, 2.019, 13.654], [-9.477, 2.635, 13.742], [-2.068, 2.514, 15.197], [-5.296, 3.776, 15.429], [-8.05, 3.28, 15.53], [-3.12, 5.413, 16.028], [-9.247, 1.292, 17.322], [-3.968, 3.418, 17.954], [-6.744, 4.46, 17.727], [-9.925, 4.352, 18.138], [-2.835, 0.502, 18.506], [-6.258, 1.288, 17.137], [-8.687, 1.309, 20.376], [-3.386, 3.671, 21.473], [-6.954, 5.594, 20.573], [-9.577, 4.404, 21.245], [-2.622, 0.695, 21.58], [-5.833, 2.61, 19.929]]}, "structure_relaxed_in_r2scan": {"lattice_angstrom": [[-1.519, 6.128, 0.0], [-9.115, 0.0, 0.0], [4.181, 1.493, 37.844]], "species": ["Ag", "Ag", "Ag", "Ca", "O", "Ca", "O", "Ca", "Ca", "Ca", "O", "O", "Ca", "O", "O", "O", "O", "Ga", "Ga", "Ga", "O", "O", "O", "Ga", "Ga", "Ga", "O", "O", "O", "O", "O", "O", "Ga", "Ga", "Ga", "O", "O", "O", "Ga", "Ga", "Ga", "O", "O", "O", "O", "O", "O", "Ga", "Ga", "Ga", "O", "O", "O", "Ga", "Ga", "Ga", "O", "O", "O", "O", "O", "O", "Ga", "Ga", "Ga", "O", "O", "O", "Ga", "Ga", "Ga", "O", "O", "O", "O", "O", "O", "Ga", "Ga", "Ga", "O", "O", "O", "Ga", "Ga", "Ga", "O", "O", "O", "O", "O", "O", "Ga", "Ga", "Ga", "O", "O", "O", "Ga", "Ga", "Ga", "O", "O", "O", "O", "O", "O", "Ga", "Ga", "Ga", "O", "O", "O", "Ga", "Ga", "Ga", "O", "O", "O", "O", "O", "O", "Ga", "Ga", "Ga", "O", "O", "O", "Ga", "Ga", "Ga", "O", "O", "O", "O", "O", "O", "Ca", "Ca", "Ca", "Ca", "Ca", "O", "O", "Ca", "Ag", "Ag", "Ag", "Ag", "Ag", "Ag", "Ca", "Ca", "Ca", "Ca", "Ca", "Ca", "Ag", "Ag", "Ag"], "cartesian_positions_angstrom": [[-4.895, 0.726, -15.002], [-2.349, 1.808, -15.44], [-9.29, 0.209, -15.111], [-9.558, 3.812, -14.046], [-7.88, 2.455, -14.289], [-6.013, 3.562, -13.67], [-5.363, 5.729, -13.255], [-3.302, 4.927, -12.728], [-5.859, -0.206, -12.266], [-3.131, 1.545, -12.274], [-1.547, 3.371, -12.088], [-7.625, 3.756, -11.9], [-8.691, 1.665, -12.273], [-4.551, 3.252, -11.956], [-1.509, 0.207, -10.865], [-7.552, 0.278, -10.764], [-4.567, 0.301, -10.591], [-1.487, 3.356, -10.24], [-7.572, 3.437, -10.109], [-4.573, 3.267, -10.131], [-9.081, 2.351, -9.94], [-2.985, 2.34, -9.854], [-6.117, 2.422, -9.673], [-3.011, 0.416, -9.502], [-9.106, 0.414, -9.586], [-6.088, 0.531, -9.422], [-1.5, 4.687, -8.922], [-4.529, 4.672, -8.869], [-7.608, 4.738, -8.795], [-1.498, 0.593, -8.142], [-7.618, 0.62, -8.086], [-4.542, 0.618, -8.025], [-3.033, 4.837, -7.445], [-6.079, 4.876, -7.393], [-9.114, 4.866, -7.418], [-9.119, 2.946, -7.136], [-3.026, 2.94, -7.112], [-6.076, 2.974, -7.033], [-1.512, 1.936, -6.827], [-7.598, 1.969, -6.798], [-4.554, 1.976, -6.771], [-1.524, 5.186, -6.279], [-7.608, 5.214, -6.247], [-4.536, 5.195, -6.267], [-7.601, 1.495, -5.026], [-4.554, 1.49, -5.009], [-1.517, 1.496, -5.04], [-1.519, 4.751, -4.484], [-7.596, 4.751, -4.484], [-4.557, 4.751, -4.484], [-9.115, 3.757, -4.196], [-6.076, 3.757, -4.196], [-3.038, 3.757, -4.196], [-9.115, 1.848, -3.866], [-6.076, 1.848, -3.866], [-3.038, 1.848, -3.866], [-1.519, 6.085, -3.178], [-7.596, 6.085, -3.178], [-4.557, 6.085, -3.178], [-7.596, 2.013, -2.462], [-4.557, 2.013, -2.462], [-1.519, 2.013, -2.462], [-7.596, 0.123, -1.775], [-4.557, 0.123, -1.775], [-1.519, 0.123, -1.775], [-9.115, 4.341, -1.445], [-6.076, 4.341, -1.445], [-3.038, 4.341, -1.445], [-7.596, 3.348, -1.156], [-4.557, 3.348, -1.156], [-1.519, 3.348, -1.156], [-9.115, 0.476, -0.616], [-6.076, 0.476, -0.616], [-3.038, 0.476, -0.616], [-7.596, 2.88, 0.616], [-4.557, 2.88, 0.616], [-1.519, 2.88, 0.616], [-9.115, 0.008, 1.156], [-6.076, 0.008, 1.156], [-3.038, 0.008, 1.156], [-9.115, 5.143, 1.445], [-6.076, 5.143, 1.445], [-3.038, 5.143, 1.445], [-9.115, 3.233, 1.775], [-6.076, 3.233, 1.775], [-3.038, 3.233, 1.775], [-9.115, 1.343, 2.462], [-6.076, 1.343, 2.462], [-3.038, 1.343, 2.462], [-7.596, 3.399, 3.178], [-4.557, 3.399, 3.178], [-1.519, 3.399, 3.178], [-7.596, 1.509, 3.866], [-4.557, 1.509, 3.866], [-1.519, 1.509, 3.866], [-9.115, 5.727, 4.196], [-6.076, 5.727, 4.196], [-3.038, 5.727, 4.196], [-7.596, 4.734, 4.484], [-4.557, 4.734, 4.484], [-1.519, 4.734, 4.484], [-9.115, 1.862, 5.025], [-6.08, 1.858, 5.027], [-3.037, 1.859, 5.018], [-7.603, 4.286, 6.269], [-4.568, 4.262, 6.245], [-1.515, 4.27, 6.253], [-3.037, 1.389, 6.795], [-9.122, 1.412, 6.81], [-6.081, 1.399, 6.812], [-4.56, 0.394, 7.068], [-1.518, 0.392, 7.086], [-7.605, 0.409, 7.102], [-3.047, 4.598, 7.393], [-9.119, 4.63, 7.427], [-6.079, 4.618, 7.419], [-3.041, 2.736, 8.07], [-9.128, 2.753, 8.109], [-6.097, 2.747, 8.1], [-1.527, 4.798, 8.822], [-4.57, 4.744, 8.8], [-7.611, 4.816, 8.899], [-1.526, 2.932, 9.515], [-4.566, 2.855, 9.521], [-7.58, 2.963, 9.554], [-4.587, 0.961, 9.769], [-1.591, 0.993, 9.815], [-7.617, 1.036, 9.851], [-1.56, 6.156, 10.074], [-4.626, 6.065, 10.082], [-7.614, 6.17, 10.227], [-3.021, 3.129, 10.703], [-9.122, 3.149, 10.776], [-6.076, 3.094, 10.799], [-1.559, 6.099, 11.894], [-4.621, 5.724, 11.858], [-7.766, 6.05, 12.06], [-1.767, 1.476, 12.203], [-7.736, 1.767, 12.299], [-4.411, 3.577, 12.402], [-9.357, 4.534, 12.643], [-4.523, 0.127, 13.478], [-3.447, 1.985, 13.604], [-9.494, 2.583, 13.675], [-2.06, 2.436, 15.189], [-5.332, 4.039, 15.544], [-7.982, 3.25, 15.494], [-2.967, 5.35, 16.027], [-9.177, 1.288, 17.238], [-3.887, 3.29, 17.913], [-6.844, 4.328, 17.851], [-9.943, 4.341, 18.148], [-2.778, 0.359, 18.463], [-6.17, 1.237, 17.048], [-8.687, 1.385, 20.278], [-3.31, 3.685, 21.398], [-6.987, 5.702, 20.605], [-9.558, 4.478, 21.261], [-2.602, 0.719, 21.52], [-5.819, 2.691, 19.918]]}}, {"contact_face": "(111)", "contact_strains_percent": [2.4, 0.5], "area_angstrom2": 37.2, "formula": "Ag7Ca11Ga32O54", "electron_barrier_eV": -0.08, "hole_barrier_eV": 4.26, "interface_energy_J_per_m2": -4.22, "rough_electron_barriers_at_the_semiconductors_upper_and_lower_faces_from_the_field_in_its_middle_eV": [0.08, -0.23], "k_mesh": [4, 4, 1], "largest_force_eV_per_angstrom": 0.084, "relaxation_settled": true, "thickest_mixed_layer_angstrom": 1.4, "contact_atoms": 18, "contact_atoms_over_3.6_angstrom_from_the_semiconductors": 6, "structure_from_the_learned_potential": {"lattice_angstrom": [[6.077, 0.0, 0.0], [1.519, 6.128, 0.0], [2.058, -1.117, 35.786]], "species": ["Ag", "Ag", "Ca", "O", "Ca", "Ca", "Ca", "O", "O", "O", "O", "Ga", "Ga", "O", "O", "Ga", "Ga", "O", "O", "O", "O", "Ga", "Ga", "O", "O", "Ga", "Ga", "O", "O", "O", "O", "Ga", "Ga", "O", "O", "Ga", "Ga", "O", "O", "O", "O", "Ga", "Ga", "O", "O", "Ga", "Ga", "O", "O", "O", "O", "Ga", "Ga", "O", "O", "Ga", "Ga", "O", "O", "O", "O", "Ga", "Ga", "O", "O", "Ga", "Ga", "O", "O", "O", "O", "Ga", "Ga", "O", "O", "Ga", "Ga", "O", "O", "O", "O", "Ga", "Ga", "O", "O", "Ga", "Ga", "O", "O", "O", "O", "Ca", "Ca", "Ca", "Ca", "O", "Ag", "Ca", "Ag", "Ag", "Ag", "Ca", "Ca", "Ag"], "cartesian_positions_angstrom": [[2.582, 5.967, -15.267], [5.556, 5.95, -15.06], [6.353, 3.146, -13.717], [1.191, 1.201, -13.34], [3.809, 5.274, -12.477], [2.978, 2.024, -12.407], [5.706, 0.109, -12.277], [4.746, 3.351, -12.065], [1.713, 3.975, -12.054], [3.901, 0.196, -11.163], [1.273, 0.081, -10.629], [1.495, 3.522, -10.249], [4.596, 3.301, -10.183], [2.968, 2.408, -10.013], [6.139, 2.365, -9.917], [2.927, 0.431, -9.589], [6.162, 0.557, -9.26], [4.536, 4.671, -8.908], [1.43, 4.728, -8.846], [4.523, 0.661, -8.239], [1.575, 0.619, -8.048], [6.059, 4.813, -7.451], [3.048, 4.834, -7.387], [3.039, 2.935, -7.195], [6.062, 2.898, -7.19], [4.538, 1.934, -6.809], [1.525, 1.995, -6.755], [4.578, 5.189, -6.296], [1.502, 5.184, -6.299], [1.52, 1.469, -5.037], [4.551, 1.468, -5.064], [4.557, 4.751, -4.484], [1.519, 4.751, -4.484], [3.038, 3.757, -4.196], [6.076, 3.757, -4.196], [3.038, 1.848, -3.866], [6.076, 1.848, -3.866], [4.557, 6.085, -3.178], [1.519, 6.085, -3.178], [1.519, 2.013, -2.462], [4.557, 2.013, -2.462], [1.519, 0.123, -1.775], [4.557, 0.123, -1.775], [3.038, 4.341, -1.445], [6.076, 4.341, -1.445], [1.519, 3.348, -1.156], [4.557, 3.348, -1.156], [3.038, 0.476, -0.616], [6.076, 0.476, -0.616], [1.519, 2.88, 0.616], [4.557, 2.88, 0.616], [3.038, 0.008, 1.156], [6.076, 0.008, 1.156], [3.038, 5.143, 1.445], [6.076, 5.143, 1.445], [3.038, 3.233, 1.775], [6.076, 3.233, 1.775], [3.038, 1.343, 2.462], [6.076, 1.343, 2.462], [1.519, 3.399, 3.178], [4.557, 3.399, 3.178], [1.519, 1.509, 3.866], [4.557, 1.509, 3.866], [3.038, 5.727, 4.196], [6.076, 5.727, 4.196], [1.519, 4.734, 4.484], [4.557, 4.734, 4.484], [3.038, 1.881, 5.05], [6.078, 1.878, 5.047], [1.519, 4.293, 6.289], [4.557, 4.29, 6.285], [6.08, 1.395, 6.791], [3.039, 1.396, 6.794], [4.557, 0.425, 7.177], [1.524, 0.424, 7.186], [3.038, 4.646, 7.401], [6.077, 4.634, 7.41], [6.079, 2.73, 8.117], [3.025, 2.747, 8.124], [4.566, 4.747, 8.87], [1.514, 4.832, 8.889], [4.551, 2.852, 9.445], [1.561, 2.958, 9.495], [4.46, 0.988, 9.913], [1.533, 0.985, 9.949], [6.012, 0.05, 10.172], [4.526, 6.022, 10.184], [6.182, 3.098, 10.724], [3.03, 3.225, 10.811], [4.354, 5.668, 12.026], [5.962, 0.058, 12.04], [1.605, 1.665, 12.196], [4.81, 3.411, 12.279], [2.459, 4.602, 13.057], [4.333, 0.389, 13.532], [3.251, 2.376, 13.594], [6.146, 3.353, 14.958], [2.936, 2.543, 15.797], [4.378, 5.342, 15.969], [1.506, 5.678, 15.961], [4.456, 0.792, 17.952], [6.032, 3.674, 18.145], [2.978, 6.362, 18.501], [3.007, 3.069, 19.007]]}, "structure_relaxed_in_r2scan": {"lattice_angstrom": [[6.077, 0.0, 0.0], [1.519, 6.128, 0.0], [2.083, -1.112, 35.654]], "species": ["Ag", "Ag", "Ca", "O", "Ca", "Ca", "Ca", "O", "O", "O", "O", "Ga", "Ga", "O", "O", "Ga", "Ga", "O", "O", "O", "O", "Ga", "Ga", "O", "O", "Ga", "Ga", "O", "O", "O", "O", "Ga", "Ga", "O", "O", "Ga", "Ga", "O", "O", "O", "O", "Ga", "Ga", "O", "O", "Ga", "Ga", "O", "O", "O", "O", "Ga", "Ga", "O", "O", "Ga", "Ga", "O", "O", "O", "O", "Ga", "Ga", "O", "O", "Ga", "Ga", "O", "O", "O", "O", "Ga", "Ga", "O", "O", "Ga", "Ga", "O", "O", "O", "O", "Ga", "Ga", "O", "O", "Ga", "Ga", "O", "O", "O", "O", "Ca", "Ca", "Ca", "Ca", "O", "Ag", "Ca", "Ag", "Ag", "Ag", "Ca", "Ca", "Ag"], "cartesian_positions_angstrom": [[2.67, 6.101, -15.264], [5.54, 6.018, -15.033], [6.365, 3.121, -13.737], [1.213, 1.199, -13.252], [3.835, 5.3, -12.487], [3.051, 2.041, -12.491], [5.698, 0.037, -12.353], [4.788, 3.39, -12.023], [1.745, 3.952, -12.035], [3.98, 0.214, -11.102], [1.291, 0.067, -10.617], [1.494, 3.486, -10.259], [4.594, 3.3, -10.177], [2.976, 2.399, -9.983], [6.13, 2.37, -9.84], [2.915, 0.44, -9.602], [6.135, 0.533, -9.308], [4.529, 4.667, -8.87], [1.437, 4.703, -8.829], [4.529, 0.641, -8.198], [1.54, 0.615, -8.042], [6.05, 4.822, -7.461], [3.038, 4.834, -7.411], [3.033, 2.935, -7.128], [6.053, 2.919, -7.098], [4.536, 1.926, -6.811], [1.513, 1.98, -6.769], [4.564, 5.197, -6.275], [1.5, 5.189, -6.277], [1.52, 1.488, -5.014], [4.551, 1.482, -5.033], [4.557, 4.751, -4.484], [1.519, 4.751, -4.484], [3.038, 3.757, -4.196], [6.076, 3.757, -4.196], [3.038, 1.848, -3.866], [6.076, 1.848, -3.866], [4.557, 6.085, -3.178], [1.519, 6.085, -3.178], [1.519, 2.013, -2.462], [4.557, 2.013, -2.462], [1.519, 0.123, -1.775], [4.557, 0.123, -1.775], [3.038, 4.341, -1.445], [6.076, 4.341, -1.445], [1.519, 3.348, -1.156], [4.557, 3.348, -1.156], [3.038, 0.476, -0.616], [6.076, 0.476, -0.616], [1.519, 2.88, 0.616], [4.557, 2.88, 0.616], [3.038, 0.008, 1.156], [6.076, 0.008, 1.156], [3.038, 5.143, 1.445], [6.076, 5.143, 1.445], [3.038, 3.233, 1.775], [6.076, 3.233, 1.775], [3.038, 1.343, 2.462], [6.076, 1.343, 2.462], [1.519, 3.399, 3.178], [4.557, 3.399, 3.178], [1.519, 1.509, 3.866], [4.557, 1.509, 3.866], [3.038, 5.727, 4.196], [6.076, 5.727, 4.196], [1.519, 4.734, 4.484], [4.557, 4.734, 4.484], [3.037, 1.862, 5.021], [6.078, 1.859, 5.02], [1.518, 4.285, 6.266], [4.554, 4.278, 6.259], [6.077, 1.382, 6.79], [3.036, 1.382, 6.788], [4.555, 0.396, 7.084], [1.52, 0.4, 7.105], [3.038, 4.625, 7.421], [6.071, 4.619, 7.426], [6.074, 2.725, 8.072], [3.026, 2.727, 8.076], [4.552, 4.749, 8.836], [1.515, 4.807, 8.858], [4.548, 2.823, 9.462], [1.548, 2.924, 9.483], [4.495, 0.932, 9.83], [1.508, 0.971, 9.898], [6.027, -0.008, 10.214], [4.521, 6.046, 10.172], [6.126, 3.084, 10.665], [3.046, 3.148, 10.716], [4.355, 5.736, 12.001], [6.002, -0.008, 12.05], [1.59, 1.751, 12.2], [4.771, 3.509, 12.272], [2.485, 4.742, 13.428], [4.347, 0.48, 13.499], [3.221, 2.484, 13.6], [6.186, 3.392, 14.941], [2.991, 2.484, 15.854], [4.424, 5.386, 15.969], [1.285, 5.776, 16.078], [4.506, 0.707, 18.515], [6.094, 3.59, 18.136], [2.986, 6.316, 18.458], [3.068, 3.1, 19.044]]}}, {"contact_face": "(111)", "contact_strains_percent": [5.0, -2.0], "area_angstrom2": 37.2, "formula": "Ag7Ca10Ga33O54", "electron_barrier_eV": 0.71, "hole_barrier_eV": 3.48, "interface_energy_J_per_m2": -3.59, "k_mesh": [4, 4, 1], "largest_force_eV_per_angstrom": 0.13, "relaxation_settled": true, "thickest_mixed_layer_angstrom": 2.5, "contact_atoms": 17, "contact_atoms_over_3.6_angstrom_from_the_semiconductors": 4, "structure_from_the_learned_potential": {"lattice_angstrom": [[-6.077, 0.0, 0.0], [1.519, -6.128, 0.0], [2.426, 1.697, 36.088]], "species": ["Ag", "Ag", "Ca", "O", "Ca", "Ca", "Ca", "O", "O", "O", "O", "Ga", "Ga", "O", "O", "Ga", "Ga", "O", "O", "O", "O", "Ga", "Ga", "O", "O", "Ga", "Ga", "O", "O", "O", "O", "Ga", "Ga", "O", "O", "Ga", "Ga", "O", "O", "O", "O", "Ga", "Ga", "O", "O", "Ga", "Ga", "O", "O", "O", "O", "Ga", "Ga", "O", "O", "Ga", "Ga", "O", "O", "O", "O", "Ga", "Ga", "O", "O", "Ga", "Ga", "O", "O", "O", "O", "Ga", "Ga", "O", "O", "Ga", "Ga", "O", "O", "O", "O", "Ga", "Ga", "O", "O", "Ga", "Ga", "O", "O", "O", "O", "Ca", "Ca", "Ca", "O", "Ga", "Ag", "Ca", "Ag", "Ag", "Ag", "Ca", "Ca", "Ag"], "cartesian_positions_angstrom": [[-5.344, -0.867, -15.463], [-1.58, -5.207, -14.974], [-4.573, -3.815, -13.704], [-4.489, -5.863, -13.48], [-1.466, -1.086, -12.782], [-4.561, -0.98, -12.476], [-1.491, -4.372, -12.051], [-3.038, -2.641, -12.009], [0.023, -2.621, -11.997], [-0.117, -5.961, -10.829], [-2.969, -5.857, -10.728], [-3.075, -2.793, -10.12], [0.037, -2.773, -10.103], [-1.508, -3.748, -9.87], [-4.57, -3.794, -9.831], [-4.6, -5.691, -9.655], [-1.527, -5.719, -9.428], [0.003, -1.388, -8.918], [-3.051, -1.465, -8.854], [-0.006, -5.522, -8.141], [-3.028, -5.515, -8.106], [-4.561, -1.251, -7.389], [-1.517, -1.271, -7.397], [-1.511, -3.185, -7.178], [-4.566, -3.174, -7.154], [-3.041, -4.163, -6.807], [0.002, -4.18, -6.806], [-0.006, -0.92, -6.281], [-3.032, -0.924, -6.276], [-3.04, -4.638, -5.053], [0.0, -4.651, -5.052], [0.0, -1.377, -4.484], [-3.038, -1.377, -4.484], [-4.557, -2.371, -4.196], [-1.519, -2.371, -4.196], [-4.557, -4.28, -3.866], [-1.519, -4.28, -3.866], [0.0, -0.043, -3.178], [-3.038, -0.043, -3.178], [-3.038, -4.115, -2.462], [0.0, -4.115, -2.462], [-3.038, -6.005, -1.775], [0.0, -6.005, -1.775], [-4.557, -1.787, -1.445], [-1.519, -1.787, -1.445], [-3.038, -2.78, -1.156], [0.0, -2.78, -1.156], [-4.557, -5.652, -0.616], [-1.519, -5.652, -0.616], [-3.038, -3.248, 0.616], [0.0, -3.248, 0.616], [-4.557, -6.119, 1.156], [-1.519, -6.119, 1.156], [-4.557, -0.985, 1.445], [-1.519, -0.985, 1.445], [-4.557, -2.894, 1.775], [-1.519, -2.894, 1.775], [-4.557, -4.785, 2.462], [-1.519, -4.785, 2.462], [-3.038, -2.729, 3.178], [0.0, -2.729, 3.178], [-3.038, -4.619, 3.866], [0.0, -4.619, 3.866], [-4.557, -0.401, 4.196], [-1.519, -0.401, 4.196], [-3.038, -1.394, 4.484], [0.0, -1.394, 4.484], [-4.556, -4.256, 5.044], [-1.518, -4.254, 5.041], [-3.04, -1.867, 6.265], [-0.003, -1.865, 6.261], [-1.52, -4.716, 6.808], [-4.556, -4.724, 6.81], [-3.036, -5.728, 7.127], [-0.005, -5.724, 7.141], [-4.554, -1.522, 7.387], [-1.527, -1.519, 7.39], [-1.517, -3.377, 8.124], [-4.562, -3.378, 8.121], [-0.001, -1.33, 8.816], [-3.034, -1.365, 8.887], [0.001, -3.171, 9.47], [-3.038, -3.198, 9.663], [-3.049, -5.11, 9.806], [0.005, -5.093, 9.823], [-6.067, 0.019, 10.041], [-1.536, -6.086, 10.071], [-1.456, -3.021, 10.815], [-4.607, -2.952, 10.81], [-0.148, -0.291, 11.858], [-2.937, -0.248, 11.889], [0.086, -4.575, 12.11], [-4.608, -1.486, 12.54], [-1.569, -1.815, 12.66], [0.126, -3.075, 13.839], [-4.125, -3.282, 14.813], [-3.44, -0.944, 15.558], [-0.928, -3.912, 15.631], [-3.954, -5.264, 16.341], [-1.147, -1.114, 17.066], [-3.322, 0.437, 18.03], [-0.032, -0.066, 19.491], [-3.678, -2.674, 18.192], [-0.599, -3.225, 18.799]]}, "structure_relaxed_in_r2scan": {"lattice_angstrom": [[-6.077, 0.0, 0.0], [1.519, -6.128, 0.0], [2.23, 2.827, 36.182]], "species": ["Ag", "Ag", "Ca", "O", "Ca", "Ca", "Ca", "O", "O", "O", "O", "Ga", "Ga", "O", "O", "Ga", "Ga", "O", "O", "O", "O", "Ga", "Ga", "O", "O", "Ga", "Ga", "O", "O", "O", "O", "Ga", "Ga", "O", "O", "Ga", "Ga", "O", "O", "O", "O", "Ga", "Ga", "O", "O", "Ga", "Ga", "O", "O", "O", "O", "Ga", "Ga", "O", "O", "Ga", "Ga", "O", "O", "O", "O", "Ga", "Ga", "O", "O", "Ga", "Ga", "O", "O", "O", "O", "Ga", "Ga", "O", "O", "Ga", "Ga", "O", "O", "O", "O", "Ga", "Ga", "O", "O", "Ga", "Ga", "O", "O", "O", "O", "Ca", "Ca", "Ca", "O", "Ga", "Ag", "Ca", "Ag", "Ag", "Ag", "Ca", "Ca", "Ag"], "cartesian_positions_angstrom": [[-6.239, -0.701, -15.537], [-1.438, -5.826, -15.138], [-5.526, -3.86, -14.047], [-4.31, -5.372, -13.208], [-1.39, -0.763, -12.564], [-4.557, -1.025, -12.681], [-2.566, -4.309, -12.251], [-2.963, -2.212, -11.819], [-0.01, -2.545, -12.13], [-0.002, -5.938, -10.634], [-2.948, -6.007, -10.711], [-3.037, -2.638, -10.035], [0.031, -2.836, -10.277], [-1.549, -3.754, -9.985], [-4.492, -3.762, -9.941], [-4.513, -5.698, -9.598], [-1.482, -5.656, -9.49], [0.028, -1.48, -8.912], [-3.022, -1.395, -8.734], [0.023, -5.494, -8.076], [-3.039, -5.495, -8.11], [-4.556, -1.25, -7.418], [-1.503, -1.241, -7.41], [-1.514, -3.17, -7.127], [-4.546, -3.163, -7.105], [-3.033, -4.163, -6.806], [0.01, -4.151, -6.803], [0.009, -0.921, -6.264], [-3.034, -0.899, -6.241], [-3.037, -4.625, -5.028], [0.002, -4.619, -5.025], [0.0, -1.377, -4.484], [-3.038, -1.377, -4.484], [-4.557, -2.371, -4.196], [-1.519, -2.371, -4.196], [-4.557, -4.28, -3.866], [-1.519, -4.28, -3.866], [0.0, -0.043, -3.178], [-3.038, -0.043, -3.178], [-3.038, -4.115, -2.462], [0.0, -4.115, -2.462], [-3.038, -6.005, -1.775], [0.0, -6.005, -1.775], [-4.557, -1.787, -1.445], [-1.519, -1.787, -1.445], [-3.038, -2.78, -1.156], [0.0, -2.78, -1.156], [-4.557, -5.652, -0.616], [-1.519, -5.652, -0.616], [-3.038, -3.248, 0.616], [0.0, -3.248, 0.616], [-4.557, -6.119, 1.156], [-1.519, -6.119, 1.156], [-4.557, -0.985, 1.445], [-1.519, -0.985, 1.445], [-4.557, -2.894, 1.775], [-1.519, -2.894, 1.775], [-4.557, -4.785, 2.462], [-1.519, -4.785, 2.462], [-3.038, -2.729, 3.178], [0.0, -2.729, 3.178], [-3.038, -4.619, 3.866], [0.0, -4.619, 3.866], [-4.557, -0.401, 4.196], [-1.519, -0.401, 4.196], [-3.038, -1.394, 4.484], [0.0, -1.394, 4.484], [-4.557, -4.283, 5.031], [-1.519, -4.28, 5.028], [-3.035, -1.888, 6.247], [0.001, -1.885, 6.242], [-1.518, -4.749, 6.809], [-4.554, -4.759, 6.811], [-3.032, -5.765, 7.08], [-0.002, -5.763, 7.094], [-4.548, -1.558, 7.396], [-1.524, -1.558, 7.4], [-1.506, -3.41, 8.101], [-4.561, -3.412, 8.1], [0.004, -1.362, 8.787], [-3.03, -1.393, 8.856], [0.008, -3.21, 9.48], [-3.038, -3.234, 9.68], [-3.04, -5.15, 9.787], [0.018, -5.134, 9.809], [-6.057, -0.027, 10.042], [-1.523, -6.126, 10.079], [-1.45, -3.061, 10.776], [-4.609, -2.964, 10.78], [-0.148, -0.364, 11.829], [-2.914, -0.321, 11.868], [0.123, -4.636, 12.141], [-4.602, -1.49, 12.609], [-1.561, -1.914, 12.676], [0.184, -3.115, 13.816], [-3.887, -3.406, 14.663], [-3.583, -0.92, 15.59], [-0.752, -3.822, 15.708], [-3.869, -5.172, 16.464], [-1.248, -0.899, 16.983], [-3.323, 0.622, 18.348], [-0.311, 0.295, 19.602], [-3.81, -2.482, 18.125], [-0.696, -2.959, 18.769]]}}], "notes_on_the_results": {"notes": ["in cells 1, 2 and 3 one or more of the contact's atoms have at least four O neighbours, as in their oxide, which the mixed layer's thickness can miss; the barrier is that of this reacted interface", "in cells 1, 2 and 3 the two interfaces together hold much more O than the semiconductor's formula gives, as the search could add and remove atoms; a real contact with less O to draw on could have another barrier", "at electron barriers under 0.31 eV the Fermi level is inside r²SCAN's own conduction band, whose electrons may hold the barrier up", "in 2 of its 3 cells the two crystals have mixed, so the interface isn't abrupt: the barrier there is that of the mixed layer found, and not of the contact's own crystal and face, and the interface energy includes the heat of that reaction, as far as this thin cell and short search let it go", "the search could add or remove atoms at the chemical potentials given, as if from a reservoir, and the interface energy includes what that gained; had the two crystals been their only source, with pure elements left over, the same cells would give −1.79 J/m², or less if those elements reacted in turn", "in cell 3 the thin contact has sheared, changed its structure or lost its order, as most atoms in its middle have left its crystal's sites, and the interface energy includes what that gained", "the valence edge is the highest level on the k-mesh, without spin–orbit coupling, so the gap and the hole barrier may be a little over this method's converged values"]}, "run_times": ["structure search with the learned potential PET-MAD, 6 runs (102 to 160 atoms): 366 to 1,079 s each on 16 vCPUs (AMD EPYC).", "r²SCAN relaxation, 3 runs (104 to 160 atoms): 134 to 344 s each on 16 vCPUs (Intel Xeon).", "r²SCAN single point (160 atoms): 1,040 s on 16 vCPUs (Intel Xeon).", "r²SCAN single point, 2 runs (104 atoms): 78 to 90 s each on 16 vCPUs (Intel Xeon)."]}